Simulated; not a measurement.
{"formula": "SrAl2As2", "space_group": "R-3m", "property": "lattice thermal conductivity", "of": {"temperature_K": 600}, "method": {"name": "the phonons' Boltzmann equation with three-phonon, four-phonon and isotope scattering, and wave-like tunnelling between branches, on forces from r²SCAN+rVV10", "program": "The DFT code, phono3py 4.13 and FourPhonon 1.3, with our own scripts for the force constants", "known_error": "In our test of r²SCAN near 300 K on 44 crystals that are bonded in three dimensions, it lay typically 13% above single crystals' measured values and 50% above polycrystals', and one in ten was off by a factor of 2."}, "notes": ["The crystal is taken as perfectly ordered, and any mixing of its elements on one kind of site, as in a solid solution, would usually lower the conductivity, and greatly if their masses differ widely.", "The conductivity is a mean over directions, for the perfect lattice as it is at 0 K, whether or not that survives to this temperature.", "The force constants were fitted to the forces in 114 randomly displaced supercells, with Born charges found by perturbation theory with r²SCAN.", "The strongest bonds set the cubic forces' share, which says little of a loosely held atom.", "The carriers' medians are weighted by the heat that each mode carries, and that of the free path needn't be the product of the other two. These medians follow whichever modes still carry the heat, so more scattering can raise them.", "Branches are counted from the lowest at each wavevector.", "The phonons' mesh has 2,601 wavevectors, and a listed mode's share of the heat is that of all its equivalent wavevectors together. The modes nearest Γ also stand for the longer waves that the mesh misses, so their shares, and those of the lowest frequencies, depend on the mesh.", "Tunnelling between branches is in the conductivity, and is left out of the shares of the heat and of the medians.", "Wavevectors q are in the reciprocal axes of the conventional cell."], "caution": "The crystal's structure or ground state is in some doubt; see the notes after the results.", "values": {"conductivity_W_per_m_K": 5.7, "conductivity_by_axis_W_per_m_K": {"a": 6.1, "b": 6.1, "c": 4.9}, "isotopically_pure_conductivity_W_per_m_K": 5.7, "conductivity_in_100_nm_grains_W_per_m_K": 4.3, "conductivity_by_axis_within_one_100_nm_grain_W_per_m_K": {"a": 4.7, "b": 4.7, "c": 3.5}, "frequency_below_which_heat_is_carried_in_100_nm_grains_cm-1": {"50%": 87, "90%": 145}, "percent_of_heat_by_the_lowest_three_branches_in_100_nm_grains": 62, "lattice_thermal_diffusivity_mm2_per_s": 3.5, "isochoric_heat_capacity_MJ_per_m3_K": 1.65, "heat_carriers": {"median_free_path_nm": 19, "median_speed_km_per_s": 2.5, "median_lifetime_ps": 8.0, "percent_of_heat_capacity_that_carries_half_the_heat": 3.8}, "frequency_below_which_heat_is_carried_cm-1": {"50%": 78, "90%": 139}, "percent_of_heat_by_frequency_cm-1": {"0 to 20": 5, "20 to 40": 15, "40 to 60": 15, "60 to 80": 16, "80 to 100": 16, "100 to 120": 10, "120 to 140": 12, "140 to 160": 5, "over 160": 4}, "percent_of_heat_by_branch": {"1": 25, "2": 24, "3": 20, "4": 9, "5": 8, "6": 5, "7 to 15": 9}, "modes_that_carry_the_most_heat": [{"branch": 2, "at": "q = (1/17, 0, 1/3)", "equivalent_wavevectors": 6, "frequency_cm-1": 22, "speed_km_per_s": 3.2, "lifetime_ps": 82, "percent_of_heat": 1.9}, {"branch": 3, "at": "q = (1/17, 0, 0)", "equivalent_wavevectors": 6, "frequency_cm-1": 32, "speed_km_per_s": 5.8, "lifetime_ps": 20, "percent_of_heat": 1.8}, {"branch": 1, "at": "q = (1/17, 0, 1/3)", "equivalent_wavevectors": 6, "frequency_cm-1": 19, "speed_km_per_s": 2.7, "lifetime_ps": 110, "percent_of_heat": 1.7}, {"branch": 1, "at": "q = (1/17, 0, 0)", "equivalent_wavevectors": 6, "frequency_cm-1": 17, "speed_km_per_s": 3.2, "lifetime_ps": 49, "percent_of_heat": 1.4}, {"branch": 2, "at": "q = (1/17, 0, 0)", "equivalent_wavevectors": 6, "frequency_cm-1": 19, "speed_km_per_s": 3.6, "lifetime_ps": 37, "percent_of_heat": 1.3}, {"branch": 3, "at": "q = (0, 1/17, 1/3)", "equivalent_wavevectors": 6, "frequency_cm-1": 35, "speed_km_per_s": 4.9, "lifetime_ps": 25, "percent_of_heat": 1.3}, {"branch": 1, "at": "q = (1/17, 1/17, 1/3)", "equivalent_wavevectors": 12, "frequency_cm-1": 30, "speed_km_per_s": 3.2, "lifetime_ps": 29, "percent_of_heat": 1.1}, {"branch": 1, "at": "q = (0, 1/17, 2/3)", "equivalent_wavevectors": 6, "frequency_cm-1": 31, "speed_km_per_s": 3.0, "lifetime_ps": 62, "percent_of_heat": 1.0}], "heat_capacity_weighted_anharmonic_linewidth_percent_of_frequency": 1.8, "cubic_forces_at_classical_thermal_displacements_percent_of_harmonic": 26, "four_phonon_percent_of_heat_carrying_phonons_scattering": 14, "tunnelling_percent_of_conductivity": 2}, "structure": {"cell": {"a": 4.035, "c": 26.136}, "sites": [["Sr", "3a", 0, 0, 0], ["Al", "6c", 0, 0, 0.4511], ["As", "6c", 0, 0, 0.2538]], "relaxed_in": "r²SCAN+rVV10", "starting_structure": "a calculated one from the Alexandria database"}, "ground_state": {"method": "r²SCAN+rVV10", "program": "dft", "energy_above_hull_meV_per_atom": 47, "magnetic_order": "none"}, "notes_on_the_results": {"notes": ["The conductivity would be 17% higher without four-phonon scattering, and unchanged in the relaxation-time approximation.", "Our own correction for the longest sound waves, which phono3py's mesh samples poorly, gives 6% of the conductivity.", "The grains' walls are taken to scatter every phonon. The conductivity in grains includes 0.13 W/(m K) of tunnelling, which was calculated again with the walls' scattering added to the modes' widths. The values by axis within one grain include tunnelling.", "By the fitted force constants, the lowest optical mode at Γ is 90 cm⁻¹, moving the atoms mostly perpendicular to c, with 71% of its kinetic energy on As and 29% on Al; and the lowest mode of the waves that double the cell, at q = (0, 0, 3/2), is 48 cm⁻¹, moving the atoms mostly perpendicular to c, with 45% of its kinetic energy on As, 41% on Sr and 14% on Al. A mode can be low because its atoms are heavy, so these shares needn't show which atom is held most loosely.", "A separate calculation of its harmonic spectrum, by frozen waves, found no imaginary mode at its own wavevectors.", "The remaining notes are on the crystal's structure and ground state.", "Another structure of this formula, one built by analogy with a form of SrGa₂As₂, in space group P2/m, lies 7 meV per atom below the crystal.", "In r²SCAN+rVV10, a gap as narrow as this crystal's is often half the real one, or less."]}, "run_times": {"this_property": ["Drawing of randomly displaced supercells: 1 s on 4 vCPUs (AMD EPYC).", "r²SCAN+rVV10 single point, 118 runs: from 7 s (20 atoms, 3×3×3 k-mesh) to 77 s (30 atoms, 72 k-points) on 16 vCPUs (Intel Xeon), summing to 42 min.", "r²SCAN DFPT permittivity and Born charges with their ground state (5 atoms, 242 k-points, 1,323-point k-mesh for the density and further k-points of its own for the field's response): 54 s on 16 vCPUs (Intel Xeon).", "phono3py and FourPhonon, phonon Boltzmann transport with three-phonon scattering and randomly sampled four-phonon processes, after a fit of force constants to given forces (5 atoms, 2,601 three-phonon q-points): 2.3 min on 16 vCPUs (Intel Xeon).", "Together these used 12 vCPU-hours."]}}